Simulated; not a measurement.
{"material": "amorphous SiO₂/largely crystalline HfO₂ with an oxide layer of 75% Ti and 25% Te", "family": "dipole layers between amorphous silica and largely crystalline hafnia", "design": {"dopant": "Ti", "codopant": "Te", "share": 25}, "added_cations_1e14_per_cm2": {"Te": 1.81, "Ti": 5.44}, "method": "Learned potentials made this structure. NEP89 quenched the two films, and PET-MAD relaxed them, and then, with every mass set to 25 u, melted the middle of the stack at 5000 K, held it at 3200 K for 4.5 ps, cooled it to 1400 K in 9 ps and then to 100 K, and relaxed it. r²SCAN at 500 eV (PAW, Γ point, dipole correction) then relaxed it for up to 12 steps, towards 0.12 eV/Å. Atoms tagged 0 stayed where the potentials put them, and those tagged 2 moved as one body. The undoped stacks' and crystalline oxides' values were calculated beforehand in the DFT code, with the same PAW files. A threshold shift is the vacuum step of a blank, which is the same stack with a layer of HfO₂, less this stack's.", "check_against_measurements": "This method missed its check: for six elements, differences between mean shifts were 0.32 V off, where 0.25 was allowed and predicting no change gives 0.44. That supports a large change's direction, and not its size. The other quantities are unchecked. No measured shift was compared for Te. Measured with Ti alone, in other stacks: about +0.25 V for 1 nm of its oxide (Maeng et al., Applied Physics Letters 96, 082905, 2010).", "limits": "There is no silicon channel, gate metal or fixed charge, and the layer was put at the interface by hand. The potentials have no explicit long-range electrostatics. PET-MAD's energies favour large dipoles more than r²SCAN's do, so it probably exaggerates differences between layers. The slab's free faces can set its gap. The melt's height is fixed by an assumed volume for each oxide, which the added thickness mostly repeats.", "note": "This is one small glass. Its step scatters from glass to glass by 0.6 to 1.2 V, depending on the layer, so only the mean of many is a prediction. A state's shares are as the DFT code divides it among the atoms, and another division would give other shares.", "zero_of_the_shifts": "The blank only adds HfO₂ to HfO₂, which should shift nothing, yet its vacuum step lies 0.26 ± 0.05 V from that of the stack with no layer, for an unknown cause. So the zero of these shifts is unsure by about that much, and those from the blank were mostly more negative than the measured ones.", "threshold_shift_of_all_cells_V": {"mean": -0.373, "standard_error": 0.063, "cells": 126, "mean_from_the_stack_with_no_layer": -0.104}, "r2SCAN": {"vacuum_step_hafnia_less_silica_eV": 0.892, "slab_gap_eV": 2.105, "highest_filled_state_shares": {"O": 0.95, "Si": 0.0, "Hf": 0.05, "Te": 0.0, "Ti": 0.0}, "lowest_empty_state_shares": {"O": 0.47, "Si": 0.03, "Hf": 0.0, "Te": 0.5, "Ti": 0.0}, "threshold_shift_V": -2.788, "largest_force_left_eV_per_angstrom": 0.103, "dopants": {"Te": {"effective_coordination_number": 3.38, "oxygen_bond_angstrom": 1.904, "share_of_its_oxygens_on_Si": 0.57, "share_of_its_oxygens_on_Hf": 0.43}, "Ti": {"effective_coordination_number": 5.02, "oxygen_bond_angstrom": 1.917, "share_of_its_oxygens_on_Si": 0.38, "share_of_its_oxygens_on_Hf": 0.58}}, "Si_O_Si_bridges": 41, "oxygens_on_one_Si": 14, "O_O_bonds": 0}, "structure_from_the_learned_potentials": {"cell_angstrom": [10.5, 10.5, 29.0], "elements": "O O O O Si Si O Si Si Si Si O O Si O O O O Si O O O Si O O O Si Si O Si Si Si Si O O O O Si O O O Si O Si O O O O Si O O O O O O Si Si O Si O O O O O Si O O O O Si O O Hf O O O O O O O O O O O O O O Hf O Hf O Hf O O Hf O O O O O Hf Hf O Hf O O O O O Hf O Hf Hf Hf O Hf O Hf O Hf O O O O O O Hf Hf Hf O Hf O O O Hf Hf Hf O O O O Hf Hf O O Te O O Ti Ti O O Ti Ti O O Ti O O O Ti O O Te O O O O", "tags": "111001101011111101001001001001000101011101111011100000110100111010100101112111121122211222112212121121212222222112221212121211122212112121121112111111111111111111111111", "positions_angstrom": [[1.653, 3.039, 10.157], [10.237, 10.076, 16.421], [9.227, 7.701, 11.311], [1.158, 9.436, 7.161], [10.282, 9.322, 7.967], [6.217, 6.435, 15.094], [3.311, 2.388, 12.141], [3.871, 9.848, 6.475], [3.681, 5.491, 13.733], [7.702, 5.45, 6.426], [3.741, 0.22, 9.361], [3.755, 7.014, 10.528], [1.501, 5.595, 10.968], [10.161, 9.37, 14.932], [7.087, 9.104, 12.811], [10.081, 7.787, 15.028], [6.388, 6.367, 6.227], [0.888, 1.535, 12.168], [8.786, 3.986, 8.819], [4.925, 8.612, 6.305], [10.227, 4.577, 9.236], [4.45, 1.598, 8.796], [5.206, 7.167, 6.988], [9.666, 9.907, 11.895], [5.641, 7.363, 8.553], [8.546, 9.056, 5.387], [6.234, 5.326, 12.314], [4.771, 2.083, 7.283], [7.656, 3.997, 5.692], [1.258, 4.546, 9.76], [1.164, 9.407, 5.549], [3.706, 4.853, 7.883], [9.131, 0.048, 5.79], [4.786, 4.978, 9.104], [3.899, 6.18, 6.947], [8.094, 3.305, 10.083], [9.299, 10.493, 7.419], [7.714, 2.697, 11.532], [6.333, 8.019, 15.147], [6.854, 6.036, 13.609], [9.624, 7.906, 7.506], [0.004, 8.726, 11.026], [2.78, 6.657, 13.038], [8.238, 8.963, 11.77], [4.986, 10.043, 10.203], [0.422, 7.996, 5.141], [2.521, 0.589, 10.307], [6.303, 6.188, 10.916], [5.122, 6.424, 9.819], [3.931, 3.467, 7.051], [6.352, 2.299, 7.151], [4.395, 0.877, 6.24], [0.125, 0.099, 5.083], [2.744, 9.601, 5.29], [8.831, 10.144, 14.366], [2.093, 1.899, 11.211], [9.46, 7.758, 5.871], [1.459, 8.175, 11.388], [7.792, 2.586, 6.497], [8.871, 6.288, 5.65], [6.936, 3.874, 12.264], [7.228, 1.328, 14.697], [6.99, 5.783, 16.326], [8.246, 1.367, 5.508], [3.296, 2.651, 13.756], [8.867, 2.793, 7.708], [8.859, 2.085, 12.421], [2.251, 5.004, 8.582], [7.91, 5.144, 8.032], [2.413, 6.847, 11.474], [3.472, 9.816, 8.063], [0.068, 9.335, 9.531], [4.018, 0.984, 16.105], [3.286, 7.717, 18.287], [1.513, 9.522, 23.914], [7.462, 9.938, 16.485], [0.561, 6.099, 19.874], [5.768, 6.027, 19.993], [8.818, 7.476, 18.036], [6.756, 6.024, 23.917], [0.597, 9.537, 19.952], [3.219, 2.454, 20.124], [1.828, 7.772, 22.097], [9.571, 9.527, 23.864], [9.568, 6.031, 23.871], [6.412, 0.759, 18.583], [0.561, 2.5, 20.114], [5.608, 0.774, 23.485], [4.358, 4.281, 21.904], [8.2, 6.027, 22.395], [3.26, 9.556, 20.239], [4.68, 7.742, 19.777], [4.358, 0.774, 21.899], [7.084, 4.276, 22.101], [7.215, 5.957, 18.451], [7.083, 0.775, 22.101], [6.19, 7.794, 18.263], [4.314, 6.034, 23.862], [6.1, 4.262, 18.321], [3.305, 4.334, 18.298], [5.612, 4.276, 23.489], [4.803, 0.74, 19.851], [7.082, 7.776, 22.103], [4.657, 4.283, 19.786], [1.831, 0.774, 22.097], [9.61, 0.776, 21.911], [9.57, 2.525, 23.866], [6.757, 9.526, 23.917], [1.829, 4.278, 22.091], [2.946, 9.523, 22.381], [4.315, 9.527, 23.854], [10.045, 0.8, 19.779], [2.188, 9.556, 18.489], [0.366, 0.774, 23.492], [9.609, 4.278, 21.912], [5.608, 7.775, 23.489], [8.85, 0.892, 18.149], [0.366, 4.275, 23.492], [8.497, 6.142, 20.264], [0.363, 7.773, 23.495], [8.542, 9.457, 20.133], [1.512, 6.02, 23.915], [5.803, 9.445, 20.093], [1.513, 2.528, 23.908], [3.229, 6.019, 20.264], [5.755, 2.564, 20.117], [7.279, 2.621, 18.634], [2.949, 6.026, 22.384], [8.198, 9.526, 22.393], [4.315, 2.526, 23.853], [9.932, 4.29, 19.838], [6.757, 2.525, 23.913], [2.79, 4.177, 14.06], [3.852, 0.384, 18.113], [8.2, 2.525, 22.391], [9.926, 7.793, 19.818], [2.947, 2.527, 22.379], [4.777, 2.408, 14.343], [8.524, 2.507, 20.26], [9.611, 7.772, 21.911], [0.89, 4.126, 18.406], [2.063, 5.951, 18.468], [7.255, 9.479, 18.539], [4.358, 7.774, 21.901], [10.177, 1.768, 15.062], [6.644, 0.332, 9.685], [2.382, 2.276, 16.828], [1.079, 0.91, 18.26], [1.219, 0.974, 16.088], [10.267, 7.189, 16.771], [6.647, 1.451, 11.197], [5.05, 10.258, 14.957], [1.985, 2.71, 18.669], [6.702, 9.691, 14.683], [4.613, 5.974, 14.966], [2.362, 10.082, 16.363], [10.113, 1.011, 13.333], [0.807, 7.986, 18.057], [8.606, 4.369, 18.408], [0.781, 10.089, 14.04], [8.644, 0.878, 16.174], [0.86, 5.885, 16.684], [8.003, 2.627, 16.613], [6.508, 2.98, 15.32], [5.473, 2.281, 16.75], [7.65, 9.376, 10.261], [2.514, 1.496, 14.573], [4.668, 5.02, 12.522]]}, "structure_after_r2SCAN": {"cell_angstrom": [10.5, 10.5, 29.0], "elements": "O O O O Si Si O Si Si Si Si O O Si O O O O Si O O O Si O O O Si Si O Si Si Si Si O O O O Si O O O Si O Si O O O O Si O O O O O O Si Si O Si O O O O O Si O O O O Si O O Hf O O O O O O O O O O O O O O Hf O Hf O Hf O O Hf O O O O O Hf Hf O Hf O O O O O Hf O Hf Hf Hf O Hf O Hf O Hf O O O O O O Hf Hf Hf O Hf O O O Hf Hf Hf O O O O Hf Hf O O Te O O Ti Ti O O Ti Ti O O Ti O O O Ti O O Te O O O O", "tags": "111001101011111101001001001001000101011101111011100000110100111010100101112111121122211222112212121121212222222112221212121211122212112121121112111111111111111111111111", "positions_angstrom": [[1.676, 3.034, 10.148], [10.338, 10.035, 16.373], [9.244, 7.682, 11.323], [1.158, 9.436, 7.161], [10.282, 9.322, 7.967], [6.268, 6.41, 15.092], [3.338, 2.366, 12.134], [3.871, 9.848, 6.475], [3.703, 5.477, 13.737], [7.702, 5.45, 6.426], [3.742, 0.222, 9.367], [3.748, 7.001, 10.515], [1.507, 5.583, 10.97], [10.251, 9.336, 14.883], [7.097, 9.106, 12.795], [10.208, 7.754, 14.999], [6.388, 6.367, 6.227], [0.884, 1.555, 12.15], [8.786, 3.986, 8.819], [4.925, 8.612, 6.305], [10.235, 4.568, 9.223], [4.45, 1.598, 8.796], [5.206, 7.167, 6.988], [9.655, 9.916, 11.835], [5.641, 7.363, 8.553], [8.546, 9.056, 5.387], [6.236, 5.317, 12.305], [4.771, 2.083, 7.283], [7.656, 3.997, 5.692], [1.266, 4.538, 9.766], [1.164, 9.407, 5.549], [3.706, 4.853, 7.883], [9.131, 0.048, 5.79], [4.798, 4.978, 9.089], [3.899, 6.18, 6.947], [8.111, 3.286, 10.076], [9.299, 10.493, 7.419], [7.726, 2.683, 11.534], [6.393, 7.993, 15.144], [6.88, 6.015, 13.59], [9.624, 7.906, 7.506], [0.011, 8.713, 11.029], [2.788, 6.643, 13.046], [8.25, 8.946, 11.762], [4.99, 10.042, 10.197], [0.422, 7.996, 5.141], [2.514, 0.588, 10.295], [6.31, 6.189, 10.907], [5.121, 6.42, 9.824], [3.931, 3.467, 7.051], [6.352, 2.299, 7.151], [4.395, 0.877, 6.24], [0.125, 0.099, 5.083], [2.744, 9.601, 5.29], [8.893, 10.093, 14.355], [2.104, 1.898, 11.218], [9.46, 7.758, 5.871], [1.47, 8.161, 11.373], [7.792, 2.586, 6.497], [8.871, 6.288, 5.65], [6.906, 3.857, 12.216], [7.279, 1.292, 14.708], [7.05, 5.746, 16.305], [8.246, 1.367, 5.508], [3.35, 2.631, 13.756], [8.867, 2.793, 7.708], [8.857, 2.091, 12.444], [2.251, 5.004, 8.582], [7.91, 5.144, 8.032], [2.42, 6.832, 11.486], [3.472, 9.816, 8.063], [0.074, 9.31, 9.522], [4.109, 0.992, 16.098], [3.439, 7.718, 18.289], [1.725, 9.511, 23.915], [7.544, 9.905, 16.481], [0.751, 6.107, 19.864], [5.962, 6.013, 19.996], [8.993, 7.427, 18.02], [6.968, 6.012, 23.918], [0.784, 9.542, 19.967], [3.405, 2.435, 20.113], [2.04, 7.76, 22.098], [9.783, 9.516, 23.865], [9.779, 6.02, 23.872], [6.558, 0.757, 18.56], [0.754, 2.487, 20.105], [5.82, 0.763, 23.486], [4.57, 4.27, 21.905], [8.412, 6.016, 22.396], [3.449, 9.552, 20.229], [4.854, 7.724, 19.777], [4.57, 0.763, 21.9], [7.296, 4.265, 22.102], [7.379, 5.938, 18.453], [7.294, 0.764, 22.102], [6.35, 7.777, 18.262], [4.526, 6.023, 23.863], [6.266, 4.239, 18.324], [3.467, 4.317, 18.308], [5.824, 4.264, 23.49], [4.967, 0.734, 19.842], [7.294, 7.764, 22.104], [4.837, 4.272, 19.79], [2.043, 0.763, 22.098], [9.822, 0.764, 21.912], [9.782, 2.514, 23.867], [6.969, 9.514, 23.918], [2.04, 4.267, 22.092], [3.158, 9.512, 22.382], [4.527, 9.515, 23.855], [10.21, 0.793, 19.779], [2.349, 9.547, 18.505], [0.577, 0.762, 23.493], [9.821, 4.267, 21.913], [5.82, 7.764, 23.49], [9.006, 0.878, 18.108], [0.578, 4.263, 23.494], [8.692, 6.13, 20.25], [0.575, 7.761, 23.496], [8.728, 9.453, 20.11], [1.724, 6.009, 23.916], [5.983, 9.439, 20.088], [1.725, 2.516, 23.909], [3.431, 6.013, 20.252], [5.942, 2.55, 20.124], [7.448, 2.61, 18.658], [3.16, 6.014, 22.385], [8.41, 9.514, 22.394], [4.527, 2.515, 23.854], [10.109, 4.29, 19.834], [6.968, 2.514, 23.914], [2.825, 4.154, 14.053], [3.996, 0.372, 18.092], [8.412, 2.514, 22.392], [10.102, 7.788, 19.814], [3.159, 2.516, 22.38], [4.84, 2.412, 14.321], [8.725, 2.476, 20.25], [9.822, 7.761, 21.912], [1.048, 4.132, 18.397], [2.247, 5.94, 18.471], [7.394, 9.466, 18.558], [4.569, 7.763, 21.902], [10.249, 1.722, 15.051], [6.655, 0.293, 9.693], [2.507, 2.282, 16.826], [1.206, 0.898, 18.237], [1.313, 0.978, 16.139], [10.45, 7.2, 16.756], [6.692, 1.415, 11.175], [5.093, 10.231, 14.933], [2.148, 2.714, 18.684], [6.744, 9.68, 14.686], [4.66, 5.954, 14.951], [2.442, 10.091, 16.336], [10.135, 0.995, 13.34], [0.951, 8.024, 18.049], [8.775, 4.343, 18.405], [0.809, 10.041, 13.911], [8.714, 0.834, 16.181], [1.076, 5.915, 16.674], [8.068, 2.6, 16.602], [6.599, 2.963, 15.324], [5.539, 2.302, 16.727], [7.638, 9.332, 10.244], [2.565, 1.476, 14.572], [4.666, 5.029, 12.496]]}, "run_times": ["melt and quench of 2 cells with the learned potential PET-MAD, 64 runs (168 atoms): 2,744 to 5,994 s each on 4 vCPUs (AMD EPYC, Intel Xeon).", "r²SCAN relaxation, 128 runs (168 atoms): 97 to 1,153 s each on 16 vCPUs (AMD EPYC, Intel Xeon).", "HSE06 single point, 4 runs (168 atoms): 422 to 689 s each on 16 vCPUs (AMD EPYC, Intel Xeon)."]}